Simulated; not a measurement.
{"formula": "Rb3WF8", "space_group": "Cmc2_1", "property": "Bader charges", "method": {"name": "r²SCAN+U (U = 3 eV on W), with Bader's analysis of the density", "program": "our DFT code", "known_error": "In our tests on over 100 crystals, our DFT code's and VASP's mean charges of an element differed by 0.01 e in the median, and by about 0.3 e at most, in perchlorates, where our DFT code's match a calculation with all the electrons."}, "notes": ["Sites are numbered by element in the order of the structure's list, and are given only where an element's atoms differ by 0.05 e or more.", "A Bader charge is not an oxidation state: in a salt it's usually smaller, and in an alloy it also counts how the atoms share the space.", "Our own script averages the atoms' charges, and gives any maximum of the density on a bond between two like atoms of a non-metal or metalloid to those atoms.", "The values leave out spin–orbit coupling.", "The remaining notes are on the crystal's structure and ground state.", "The gap in r²SCAN+U may be too narrow, but a U on Mo or W can also open a gap in a crystal that is really a metal.", "The magnetic orders were compared without spin–orbit coupling, which is strong on W, and can change which is lowest.", "r²SCAN+U can choose the wrong magnetic order, or give one to a crystal that really has none.", "A U can give moments to a compound with one d electron that really has none, as it does the metal SrVO₃, and VO₂, whose ions really pair.", "With a U, an order of the d orbitals can distort a crystal far more than it really does."], "caution": "The crystal's structure or ground state is in some doubt; see the notes after the results.", "values": {"mean_charges_e": {"Rb": 0.92, "W": 3.18, "F": -0.74}, "charges_of_unlike_sites_e": {"F1": -0.88, "F2": -0.73, "F3": -0.7, "F4": -0.72, "F5": -0.72, "F6": -0.73}, "mean_basin_volumes_Å3": {"Rb": 25.2, "W": 9.4, "F": 15.3}}, "structure": {"cell": {"a": 8.601, "b": 14.736, "c": 6.546}, "sites": [["Rb", "4a", 0, 0.1573, 0], ["Rb", "8b", 0.2321, 0.078, 0.4962], ["W", "4a", 0, 0.3359, 0.5035], ["F", "4a", 0, 0.0003, 0.7421], ["F", "4a", 0, 0.2063, 0.4271], ["F", "4a", 0, 0.3388, 0.2055], ["F", "4a", 0, 0.44, 0.6883], ["F", "8b", 0.1453, 0.2831, 0.699], ["F", "8b", 0.1944, 0.3951, 0.4219]], "relaxed_in": "r²SCAN+U (U = 3 eV on W)", "starting_structure": "a guess, made by putting other elements into another crystal's structure, and relaxing or resizing it with learned potentials"}, "ground_state": {"method": "r²SCAN+U", "program": "our DFT code", "energy_above_hull_meV_per_atom": 0, "magnetic_order": "ferromagnetic", "kind_of_order_is_decided_in_this_method": false}, "notes_on_the_results": {"notes": ["The remaining notes are on the crystal's structure and ground state.", "The crystal's relaxation began in space group P6_3mc with 24 atoms in the primitive cell, and didn't keep that symmetry.", "The magnetic order is undecided, since the lowest states are too close to rank with confidence."]}, "run_times": {"this_property": ["Our DFT code, r²SCAN+U single point with Bader charges (24 atoms, 90 k-points, spin-polarised): 77 s on 16 vCPUs (Intel Xeon)."]}}